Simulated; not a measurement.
{"material": "amorphous SiO₂/largely crystalline HfO₂ with an oxide layer of 75% Pb and 25% Sc", "family": "dipole layers between amorphous silica and largely crystalline hafnia", "design": {"dopant": "Sc", "codopant": "Pb", "share": 75}, "added_cations_1e14_per_cm2": {"Pb": 5.44, "Sc": 1.81}, "method": "Learned potentials made this structure. NEP89 quenched the two films, and PET-MAD relaxed them, and then, with every mass set to 25 u, melted the middle of the stack at 5000 K, held it at 3200 K for 4.5 ps, cooled it to 1400 K in 9 ps and then to 100 K, and relaxed it. r²SCAN at 500 eV (PAW, Γ point, dipole correction) then relaxed it for up to 12 steps, towards 0.12 eV/Å. Atoms tagged 0 stayed where the potentials put them, and those tagged 2 moved as one body. The undoped stacks' and crystalline oxides' values were calculated beforehand in the DFT code, with the same PAW files. A threshold shift is the vacuum step of a blank, which is the same stack with a layer of HfO₂, less this stack's.", "check_against_measurements": "This method missed its check: for six elements, differences between mean shifts were 0.32 V off, where 0.25 was allowed and predicting no change gives 0.44. That supports a large change's direction, and not its size. The other quantities are unchecked. No measured shift was compared for Pb. Measured with Sc alone, in other stacks: −0.05 V for a whole film of its oxide, with fixed charge taken out (Adachi et al., ECS Transactions 11(4), 157, 2007).", "limits": "There is no silicon channel, gate metal or fixed charge, and the layer was put at the interface by hand. The potentials have no explicit long-range electrostatics. PET-MAD's energies favour large dipoles more than r²SCAN's do, so it probably exaggerates differences between layers. The slab's free faces can set its gap. The melt's height is fixed by an assumed volume for each oxide, which the added thickness mostly repeats.", "note": "This is one small glass. Its step scatters from glass to glass by 0.6 to 1.2 V, depending on the layer, so only the mean of many is a prediction. A state's shares are as the DFT code divides it among the atoms, and another division would give other shares.", "zero_of_the_shifts": "The blank only adds HfO₂ to HfO₂, which should shift nothing, yet its vacuum step lies 0.26 ± 0.05 V from that of the stack with no layer, for an unknown cause. So the zero of these shifts is unsure by about that much, and those from the blank were mostly more negative than the measured ones.", "threshold_shift_of_all_cells_V": {"mean": -0.781, "standard_error": 0.069, "cells": 127, "mean_from_the_stack_with_no_layer": -0.507}, "r2SCAN": {"vacuum_step_hafnia_less_silica_eV": -1.28, "slab_gap_eV": 3.28, "highest_filled_state_shares": {"O": 0.72, "Si": 0.0, "Hf": 0.04, "Pb": 0.24, "Sc": 0.01}, "lowest_empty_state_shares": {"O": 0.4, "Si": 0.02, "Hf": 0.05, "Pb": 0.43, "Sc": 0.1}, "threshold_shift_V": -0.664, "largest_force_left_eV_per_angstrom": 0.116, "dopants": {"Pb": {"effective_coordination_number": 4.25, "oxygen_bond_angstrom": 2.416, "share_of_its_oxygens_on_Si": 0.4, "share_of_its_oxygens_on_Hf": 0.65}, "Sc": {"effective_coordination_number": 4.0, "oxygen_bond_angstrom": 2.038, "share_of_its_oxygens_on_Si": 0.22, "share_of_its_oxygens_on_Hf": 0.89}}, "Si_O_Si_bridges": 44, "oxygens_on_one_Si": 8, "O_O_bonds": 0}, "structure_from_the_learned_potentials": {"cell_angstrom": [10.5, 10.5, 30.0], "elements": "O O O O O Si Si O Si Si Si Si O O O O O O Si O O O Si O Si Si O Si Si O O O O O O Si O O O O Si O O O O Si Si Si O O O Si Si Si O O O O O O O Si O O O Si O O Si Si O O Hf Hf O Hf Hf O Hf O O O O O Hf O O O O Hf O O Hf Hf Hf Hf Hf O Hf O O Hf Hf O O O O O O O O Hf O O Hf O Hf O O O O O Hf O O Hf O O O O O Hf O O O O Hf O Hf O O O Hf O O Pb O O O Sc O Pb Pb O Pb Pb O Pb O Sc O", "tags": "11100010101011010011110001001100010111001110101101010011110111000111000021212112221112111112212111112221211122222222222121111112212221112112122211111111111111111", "positions_angstrom": [[7.346, 0.644, 10.035], [1.177, 8.087, 9.729], [7.503, 4.46, 18.743], [3.056, 2.138, 5.548], [9.836, 2.84, 7.841], [6.588, 8.017, 8.798], [9.251, 8.071, 11.708], [6.633, 6.939, 7.594], [2.788, 8.234, 9.608], [5.746, 5.693, 7.106], [3.025, 3.43, 14.071], [9.728, 3.36, 6.286], [9.145, 9.475, 10.829], [2.03, 2.089, 14.114], [7.892, 8.933, 8.643], [8.556, 2.708, 10.907], [4.562, 0.267, 6.715], [6.863, 2.815, 7.781], [6.393, 7.697, 11.805], [0.323, 3.847, 11.334], [4.618, 3.11, 13.971], [6.415, 7.362, 10.238], [1.737, 2.535, 6.382], [1.404, 1.349, 7.458], [3.181, 6.99, 6.961], [0.561, 6.613, 10.034], [0.522, 5.616, 8.79], [4.098, 9.515, 7.582], [5.802, 2.001, 13.803], [4.132, 8.757, 13.727], [2.936, 9.624, 8.734], [5.341, 8.984, 8.471], [10.031, 4.957, 6.412], [0.4, 1.641, 9.998], [1.696, 6.51, 6.56], [10.132, 2.434, 11.185], [3.417, 8.182, 11.131], [2.514, 6.904, 13.379], [3.284, 7.019, 8.596], [5.412, 4.876, 8.467], [5.514, 9.63, 13.669], [10.386, 1.575, 12.553], [7.878, 7.458, 12.388], [1.871, 3.975, 7.15], [0.278, 0.294, 14.728], [6.883, 3.196, 6.186], [1.203, 4.883, 12.217], [0.398, 1.801, 14.1], [3.531, 8.483, 6.459], [0.195, 5.32, 13.409], [0.426, 2.668, 5.426], [3.769, 7.544, 12.66], [5.512, 3.273, 8.581], [0.095, 1.511, 8.413], [9.601, 6.875, 10.647], [6.078, 9.256, 12.171], [1.58, 5.993, 11.113], [2.668, 4.285, 15.393], [6.562, 4.777, 6.057], [4.952, 0.621, 13.793], [6.55, 2.03, 12.355], [8.514, 10.152, 9.467], [9.449, 0.382, 8.316], [4.343, 6.039, 6.381], [8.344, 2.953, 5.578], [7.063, 2.03, 10.834], [5.841, 2.816, 10.089], [5.212, 6.778, 12.465], [0.892, 5.282, 7.252], [4.426, 1.811, 6.339], [4.299, 2.592, 7.762], [5.72, 2.302, 5.491], [7.431, 1.808, 24.144], [0.218, 3.152, 20.48], [2.178, 0.665, 24.563], [0.382, 8.02, 20.387], [3.931, 1.815, 24.144], [9.359, 9.522, 20.914], [9.308, 0.332, 19.306], [2.175, 5.918, 24.571], [0.428, 3.068, 22.565], [9.178, 8.358, 24.513], [5.679, 7.032, 20.159], [2.158, 9.412, 20.792], [4.13, 3.125, 20.41], [5.683, 0.664, 24.567], [2.581, 4.19, 12.707], [1.78, 0.574, 17.211], [9.071, 7.069, 20.243], [7.428, 3.481, 20.391], [9.216, 4.395, 20.986], [0.426, 5.594, 22.757], [3.926, 7.068, 24.141], [2.158, 0.132, 19.123], [9.179, 9.726, 23.035], [7.255, 7.804, 16.129], [7.388, 8.138, 20.22], [5.64, 4.351, 20.973], [0.239, 9.8, 16.547], [7.411, 7.493, 18.127], [9.176, 5.916, 24.574], [0.428, 1.811, 24.144], [5.68, 9.729, 23.038], [3.651, 1.345, 19.603], [5.678, 5.92, 24.571], [0.744, 1.339, 19.82], [8.885, 2.063, 20.134], [2.172, 4.023, 20.918], [7.431, 0.343, 22.746], [5.678, 3.107, 24.518], [9.179, 3.103, 24.527], [2.178, 9.732, 23.035], [2.175, 8.36, 24.507], [0.427, 8.32, 22.554], [7.429, 7.065, 24.143], [0.427, 0.346, 22.748], [9.178, 4.475, 23.052], [7.438, 3.066, 22.565], [5.674, 8.361, 24.513], [5.512, 9.517, 20.847], [3.929, 8.32, 22.555], [8.857, 9.086, 16.191], [2.166, 5.537, 19.34], [0.764, 6.841, 18.788], [3.474, 6.926, 18.516], [5.558, 0.295, 19.126], [7.468, 9.964, 19.246], [7.433, 8.315, 22.557], [3.927, 5.593, 22.758], [6.048, 0.411, 17.239], [3.932, 0.346, 22.751], [5.678, 4.481, 23.049], [2.18, 3.106, 24.518], [0.325, 9.434, 18.718], [5.233, 7.577, 16.303], [6.97, 2.012, 14.906], [0.426, 7.067, 24.14], [3.922, 9.426, 18.695], [3.955, 8.041, 20.399], [9.177, 0.66, 24.565], [5.997, 2.07, 19.922], [7.43, 5.592, 22.757], [2.175, 4.479, 23.047], [3.93, 3.068, 22.562], [8.044, 6.135, 15.516], [9.196, 5.836, 18.088], [0.649, 4.16, 18.812], [3.696, 4.21, 18.827], [10.285, 8.295, 12.895], [7.596, 0.496, 16.101], [6.667, 9.399, 14.783], [1.238, 2.864, 16.848], [1.304, 6.246, 15.155], [1.757, 8.528, 16.119], [8.527, 4.557, 13.995], [1.452, 9.611, 12.972], [10.101, 2.912, 14.934], [5.562, 5.619, 18.048], [2.268, 6.841, 20.861], [3.59, 8.267, 17.012], [9.331, 0.834, 17.329]]}, "structure_after_r2SCAN": {"cell_angstrom": [10.5, 10.5, 30.0], "elements": "O O O O O Si Si O Si Si Si Si O O O O O O Si O O O Si O Si Si O Si Si O O O O O O Si O O O O Si O O O O Si Si Si O O O Si Si Si O O O O O O O Si O O O Si O O Si Si O O Hf Hf O Hf Hf O Hf O O O O O Hf O O O O Hf O O Hf Hf Hf Hf Hf O Hf O O Hf Hf O O O O O O O O Hf O O Hf O Hf O O O O O Hf O O Hf O O O O O Hf O O O O Hf O Hf O O O Hf O O Pb O O O Sc O Pb Pb O Pb Pb O Pb O Sc O", "tags": "11100010101011010011110001001100010111001110101101010011110111000111000021212112221112111112212111112221211122222222222121111112212221112112122211111111111111111", "positions_angstrom": [[7.343, 0.651, 10.009], [1.14, 8.12, 9.631], [7.24, 4.54, 18.577], [3.056, 2.138, 5.548], [9.836, 2.84, 7.841], [6.588, 8.017, 8.798], [9.283, 8.123, 11.728], [6.633, 6.939, 7.594], [2.755, 8.238, 9.588], [5.746, 5.693, 7.106], [2.999, 3.483, 13.92], [9.728, 3.36, 6.286], [9.149, 9.513, 10.838], [1.998, 2.151, 14.099], [7.892, 8.933, 8.643], [8.518, 2.798, 10.741], [4.562, 0.267, 6.715], [6.863, 2.815, 7.781], [6.415, 7.732, 11.789], [0.231, 4.028, 11.135], [4.588, 3.191, 13.766], [6.441, 7.352, 10.234], [1.737, 2.535, 6.382], [1.404, 1.349, 7.458], [3.181, 6.99, 6.961], [0.528, 6.665, 9.994], [0.522, 5.616, 8.79], [4.098, 9.515, 7.582], [5.769, 2.079, 13.685], [4.099, 8.819, 13.626], [2.936, 9.624, 8.734], [5.341, 8.984, 8.471], [10.031, 4.957, 6.412], [0.381, 1.69, 10.003], [1.696, 6.51, 6.56], [10.082, 2.582, 11.105], [3.396, 8.182, 11.094], [2.579, 6.859, 13.372], [3.284, 7.019, 8.596], [5.412, 4.876, 8.467], [5.456, 9.718, 13.545], [10.27, 1.911, 12.574], [7.89, 7.528, 12.403], [1.871, 3.975, 7.15], [0.06, 0.508, 14.703], [6.883, 3.196, 6.186], [1.15, 4.945, 12.102], [0.336, 1.995, 14.1], [3.531, 8.483, 6.459], [0.179, 5.362, 13.328], [0.426, 2.668, 5.426], [3.77, 7.555, 12.602], [5.512, 3.273, 8.581], [0.095, 1.511, 8.413], [9.585, 6.925, 10.642], [6.063, 9.299, 12.082], [1.577, 6.108, 11.082], [2.722, 4.397, 15.219], [6.562, 4.777, 6.057], [4.896, 0.712, 13.622], [6.644, 2.065, 12.319], [8.516, 10.153, 9.467], [9.449, 0.382, 8.316], [4.343, 6.039, 6.381], [8.344, 2.953, 5.578], [7.07, 2.051, 10.774], [5.796, 2.799, 10.085], [5.236, 6.824, 12.46], [0.892, 5.282, 7.252], [4.426, 1.811, 6.339], [4.299, 2.592, 7.762], [5.72, 2.302, 5.491], [7.22, 1.92, 24.007], [0.009, 3.279, 20.332], [1.967, 0.777, 24.427], [0.148, 8.129, 20.262], [3.719, 1.927, 24.007], [9.163, 9.645, 20.782], [9.109, 0.458, 19.199], [1.964, 6.03, 24.435], [0.217, 3.18, 22.428], [8.967, 8.47, 24.376], [5.453, 7.159, 19.988], [1.955, 9.523, 20.68], [3.918, 3.262, 20.279], [5.472, 0.776, 24.43], [2.487, 4.152, 12.539], [1.667, 0.577, 17.102], [8.851, 7.19, 20.154], [7.209, 3.603, 20.255], [9.006, 4.516, 20.835], [0.214, 5.706, 22.62], [3.715, 7.18, 24.004], [1.956, 0.245, 19.042], [8.968, 9.838, 22.898], [7.094, 7.903, 16.027], [7.175, 8.26, 20.077], [5.424, 4.484, 20.833], [0.036, 9.922, 16.458], [7.247, 7.61, 18.014], [8.965, 6.028, 24.437], [0.216, 1.923, 24.008], [5.468, 9.841, 22.902], [3.432, 1.494, 19.45], [5.467, 6.032, 24.434], [0.533, 1.457, 19.699], [8.673, 2.198, 19.98], [1.958, 4.165, 20.774], [7.22, 0.455, 22.609], [5.466, 3.219, 24.382], [8.968, 3.215, 24.39], [1.966, 9.844, 22.898], [1.964, 8.471, 24.37], [0.216, 8.432, 22.418], [7.218, 7.177, 24.007], [0.216, 0.458, 22.612], [8.967, 4.587, 22.915], [7.226, 3.178, 22.428], [5.463, 8.473, 24.376], [5.302, 9.631, 20.718], [3.718, 8.432, 22.418], [8.69, 9.168, 16.115], [1.946, 5.679, 19.181], [0.523, 6.961, 18.653], [3.218, 7.073, 18.315], [5.348, 0.424, 19.012], [7.261, 10.1, 19.139], [7.222, 8.427, 22.42], [3.716, 5.705, 22.621], [5.834, 0.533, 17.129], [3.72, 0.458, 22.614], [5.467, 4.593, 22.912], [1.969, 3.218, 24.382], [0.134, 9.538, 18.595], [5.059, 7.793, 16.228], [6.862, 2.118, 14.857], [0.215, 7.179, 24.004], [3.723, 9.545, 18.587], [3.744, 8.163, 20.265], [8.966, 0.772, 24.428], [5.772, 2.193, 19.816], [7.219, 5.704, 22.621], [1.964, 4.591, 22.911], [3.719, 3.18, 22.425], [7.872, 6.222, 15.432], [8.978, 5.879, 17.947], [0.466, 4.254, 18.64], [3.48, 4.336, 18.674], [10.323, 8.31, 12.906], [7.434, 0.594, 16.041], [6.566, 9.517, 14.699], [1.489, 2.978, 16.811], [1.271, 6.256, 15.067], [1.573, 8.726, 15.715], [8.498, 4.614, 13.99], [1.511, 9.593, 13.352], [10.195, 3.144, 15.028], [5.337, 5.743, 17.878], [2.064, 6.952, 20.715], [3.391, 8.466, 16.851], [9.148, 0.923, 17.229]]}, "run_times": ["melt and quench of 2 cells with the learned potential PET-MAD, 64 runs (161 atoms): 2,574 to 8,389 s each on 4 vCPUs (AMD EPYC, Intel Xeon).", "r²SCAN relaxation, 128 runs (161 atoms): 114 to 1,259 s each on 16 vCPUs (AMD EPYC, Intel Xeon).", "HSE06 single point, 4 runs (161 atoms): 429 to 962 s each on 16 vCPUs (AMD EPYC, Intel Xeon)."]}